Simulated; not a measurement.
{"formula": "SrMnSbF", "space_group": "P4/nmm", "property": "Mössbauer parameters", "of": {"nucleus": "121Sb"}, "method": {"name": "r²SCAN", "program": "dft", "known_error": "In our tests its isomer shifts missed 16 measured ones by 0.5 mm/s on average, and its quadrupole couplings missed 83 measured ones of various elements, three of them Sb's, by 10% in the median."}, "notes": ["The parameters are for atoms at rest. The coupling is eQVzz, for a tabulated quadrupole moment Q of −543 mb (Stone, IAEA, INDC(NDS)-0833, 2021).", "The hyperfine field rests on the calculated magnetic order, leaves out its orbital and dipolar parts, and isn't given as a value. At Sb in Pd₂MnSb it was 15% too large (Phys. Rev. C 13, OSTI 7362589).", "The isomer shift is against InSb, from the density at the nucleus by a straight line that is fitted to measured shifts. In our tests that line put InSb itself at +0.47 mm/s, and not at zero. How well it ranks similar crystals hasn't been tested.", "Spin–orbit coupling is left out, which can move the gradients at and beside Sb. In our tests it moved some heavy elements' by next to nothing, and Bi's in Bi₂Se₃ by over half.", "The gradients are those of the magnetic state, whose order, uneven filling of the orbitals or slight distortion can give a site a gradient or an asymmetry that the structure's symmetry forbids.", "The remaining notes are on the crystal's structure and ground state.", "r²SCAN can choose the wrong magnetic order, or give one to a crystal that really has none."], "caution": "The crystal's structure or ground state is in some doubt; see the notes after the results.", "structure": {"origin_choice": 2, "cell": {"a": 4.321, "c": 9.477}, "sites": [["Sr", "2c", 0.25, 0.25, 0.3638], ["Mn", "2a", 0.75, 0.25, 0], ["Sb", "2c", 0.25, 0.25, 0.8222], ["F", "2b", 0.75, 0.25, 0.5]], "relaxed_in": "r²SCAN", "starting_structure": "a calculated one from the Materials Project"}, "values": {"sites": {"Sb": {"isomer_shift_mm_per_s": 1.43, "quadrupole_coupling_mm_per_s": 1.72, "Vzz_1e21_V_per_m2": -3.92, "asymmetry": 0, "Vzz_axis": "along c", "contact_hyperfine_field_T": null}}}, "ground_state": {"method": "r²SCAN", "program": "dft", "energy_above_hull_meV_per_atom": 0, "magnetic_order": "antiferromagnetic"}, "notes_on_the_results": {"notes": ["At Sb the calculation gives a contact hyperfine field of zero.", "By Löwdin's projections, Sb's valence shell holds 1.59 s and 4.27 p electrons, of which the p orbital along the axis of Vzz holds 1.45 electrons, and the two across it 1.41 each on average. These counts move charge from anions to cations, so they compare only between sites with like neighbours, and to about 0.03 electron. So small an imbalance says little about the gradient. In a few test crystals an s electron was worth about −19 mm/s of shift, and a p electron +1.", "The remaining notes are on the crystal's structure and ground state.", "Without a U, the gap in r²SCAN of a compound with moments on an open d shell can be several times too narrow."]}, "run_times": {"this_property": ["r²SCAN single point with electric field gradients (8 atoms, 216 k-points, spin-polarised): 36 s on 4 vCPUs (Intel Xeon).", "r²SCAN single point (8 atoms, 216 k-points, spin-polarised): 24 s on 4 vCPUs (AMD EPYC).", "Together these used 4.0 vCPU-minutes."]}}